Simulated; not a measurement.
{"formula": "IrAl", "space_group": "Pm-3m", "property": "core-level binding energy in X-ray photoemission", "of": {"line": "Ir 4f7/2"}, "method": {"name": "HSE06 without the valence electrons' spin–orbit coupling, with a core electron lifted to the Fermi level on one atom in a supercell of 32 atoms, and the valence electrons relaxed (ΔSCF)", "program": "dft", "known_error": "In our tests without moments, this calculation in HSE06 put 15 measured lines of elements past Ti too low by 0.4 to 2.8 eV, so only differences between one element's crystals should be set against measurements."}, "notes": ["The energies are the calculation's own, with no measured line to set their scale. In the supercell, the DFT code's search for a lower state of the electrons was off. Satellites, vibrations and surfaces are left out."], "values": {"binding_energy_from_the_fermi_level_eV": 60.54, "counted_from": "the Fermi level"}, "structure": {"cell": {"a": 2.993}, "sites": [["Ir", "1a", 0, 0, 0], ["Al", "1b", 0.5, 0.5, 0.5]], "relaxed_in": "r²SCAN", "starting_structure": "a calculated one from the Materials Project"}, "ground_state": {"method": "r²SCAN", "program": "dft", "energy_above_hull_meV_per_atom": 0, "magnetic_order": "none"}, "notes_on_the_results": {"notes": ["The same calculation in plain r²SCAN gives 61.34 eV. Part of that difference is the core's own, and alike in all of the element's crystals."]}, "run_times": {"this_property": ["HSE06 single point (2 atoms, 1,024 k-points): 14 s on 16 vCPUs (AMD EPYC).", "HSE06 ΔSCF core-level binding energy from a ground state and a spin-polarised core-hole run (32 atoms, 4×4×4 k-mesh): 5.9 min on 16 vCPUs (AMD EPYC).", "r²SCAN single point (2 atoms, 1,024 k-points): 3 s on 4 vCPUs (AMD EPYC).", "r²SCAN ΔSCF core-level binding energy from a ground state and a spin-polarised core-hole run (32 atoms, 4×4×4 k-mesh): 20 s on 16 vCPUs (AMD EPYC).", "Together these used 1.7 vCPU-hours."]}}